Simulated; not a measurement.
{"formula": "Ni2As2O7", "space_group": "C2/m", "property": "magnetic ground state among collinear orders", "method": {"name": "r²SCAN+U (U = 2.4 eV on Ni)", "program": "dft", "known_error": "On oxides and halides with a U in our tests, it told rightly whether a magnet has a net moment or is an antiferromagnet in 158 of 184, missed measured ordered moments by 0.3 μB on average, and gave an order to 10 of 11 that really have none."}, "notes": ["The moments are spins alone, and a site's is that within a sphere whose radius is about 0.4 of its atom's shortest bond.", "A real form can lie above another if it is made at high pressure or temperature. DFT can also misrank two forms, as r²SCAN puts rutile above anatase, and hcp Co above bcc.", "In our tests on oxides of divalent Mn or Ni, the gap in r²SCAN with a U was mostly too narrow, by up to 1.8 eV."], "caution": "Some of these results are doubtful; see the notes after them.", "structure": {"cell": {"a": 6.466, "b": 8.507, "c": 4.751, "beta": 101.93}, "sites": [["Ni", "4g", 0, 0.3124, 0], ["As", "4i", 0.238, 0, 0.4014], ["O", "2c", 0, 0, 0.5], ["O", "4i", 0.402, 0, 0.7286], ["O", "8j", 0.2385, 0.1668, 0.213]], "relaxed_in": "r²SCAN+U (U = 2.4 eV on Ni)", "starting_structure": "a calculated one from the Materials Project"}, "values": {"magnetic_order": "antiferromagnetic", "kind_of_order_is_decided_in_this_method": true, "net_moment_μB_per_formula_unit": 0.0, "site_moments_μB": {"Ni": [1.73, -1.73]}, "list_of_orders": [{"order": "the ground state's order (spins opposed in all of the Ni–Ni pairs at 3.19 Å, all at 3.40 Å and all at 4.75 Å)", "energy_meV_per_magnetic_atom": -13.5}, {"order": "spins opposed in none of the Ni–Ni pairs at 3.19 Å, all at 3.40 Å and none at 4.75 Å", "energy_meV_per_magnetic_atom": -12.1}, {"order": "spins opposed in all of the Ni–Ni pairs at 3.19 Å, all at 3.40 Å and none at 4.75 Å", "energy_meV_per_magnetic_atom": -12.1}, {"order": "spins opposed in none of the Ni–Ni pairs at 3.19 Å, all at 3.40 Å and all at 4.75 Å", "energy_meV_per_magnetic_atom": -10.9}, {"order": "parallel spins", "energy_meV_per_magnetic_atom": 0}]}, "ground_state": {"method": "r²SCAN+U", "program": "dft", "energy_above_hull_meV_per_atom": 34}, "notes_on_the_results": {"notes": ["By their coarse meshes of k-points, the list's energies can be several meV off.", "Another structure of this formula, a measured one (COD 2104873) in space group P1, lies 9 meV per atom below the crystal.", "Spins are opposed in all of the Ni–Ni pairs at 3.19 Å and in all at 3.40 Å.", "This is the lowest state found from 13 collinear starts. The list's distances and energies, per Ni, are from rougher runs with fewer k-points, on the structure relaxed from parallel spins. With the full k-points, and relaxed only where that promised a gain, this state lies 13.4 meV per Ni below parallel spins. The list leaves out further states, from −7.2 up."]}}